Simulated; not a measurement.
{"formula": "Zr3TiIn", "space_group": "Cmcm", "property": "optical response and colour of a metal", "method": {"name": "r²SCAN", "program": "dft", "known_error": "In our tests on 21 metals, its reflectance near 633 nm missed the measured one by 4 percentage points in the median, but by 19 to 28 in copper, TiN and AuAl₂, and in an earlier test by 38 in VN."}, "notes": ["The spectrum is that of independent particles, without local fields or spin–orbit coupling. The free electrons' damping isn't calculated, but taken as 0.1 eV. The transitions between bands are smeared by 0.1 eV, and their lifetimes, which would smooth peaks and dips, are left out.", "A reflectance is a flat surface's at normal incidence, and the colour is that of its mirror reflection in daylight. They and ε are means over polarisations. The film is free-standing and has that mean ε, and the sunlight is AM1.5G. The sphere is far smaller than the wavelength, and a value for a range is a mean over photon energy.", "The lowest plasmon is taken as the first energy at which ε₁ rises through zero with an ε₂ under 2, or under 5 if that zero is sharp. The strongest peak of energy loss can lie far higher. Over 8 eV ε₁ often grazes zero, so the plasmon can be many eV wide, and another zero could have counted. Its energy hasn't been tested against measurement."], "values": {"unscreened_plasma_energy_of_free_electrons_eV": 2.64, "least_unscreened_plasma_energy_over_polarisations_eV": 1.9, "polarisation_of_plasmon_and_onset": "along c", "lowest_plasmon_eV": 15.76, "interband_onset_eV": null, "reflectance_percent": {"450 nm": 53, "550 nm": 56, "633 nm": 59, "650 nm": 60}, "permittivity_at_633_nm": {"ε1": -4.0, "ε2": 22}, "interband_ε2": {"0.5 eV": 78, "0.75 eV": 57, "1 eV": 43, "1.25 eV": 37, "1.5 eV": 33, "2 eV": 21, "3 eV": 14, "5 eV": 8.3}, "plasmonic_quality_−ε1/ε2_at_633_nm": 0.18, "colour_CIELAB": {"L*": 80, "a*": 0, "b*": 4, "C*": 4}, "sunlight_absorbed_by_an_opaque_piece_percent": 39, "daylight_through_a_10_nm_film_percent": 22, "width_of_hyperbolic_range_eV": 0.0, "absorption_of_a_small_sphere_in_water_um2_per_um3": {"400 to 700 nm": 15, "700 to 1350 nm": 4.2}, "mean_interband_ε2_from_800_to_2500_nm": 47}, "structure": {"cell": {"a": 4.204, "b": 23.288, "c": 4.424}, "sites": [["Zr", "4c", 0, 0.0493, 0.25], ["Zr", "4c", 0, 0.6595, 0.25], ["Zr", "4c", 0, 0.8429, 0.25], ["Ti", "4c", 0, 0.2515, 0.25], ["In", "4c", 0, 0.4441, 0.25]], "relaxed_in": "r²SCAN", "starting_structure": "a calculated one from the Alexandria database"}, "ground_state": {"method": "r²SCAN", "program": "dft", "energy_above_hull_meV_per_atom": 73, "magnetic_order": "none"}, "notes_on_the_results": {"notes": ["The free electrons' plasma energy is 2.64 eV (2.9 along a, 1.9 along b and 3.0 along c). The plasmon is given for light polarised along c, where the crystal conducts best. With the transitions between bands, the lowest plasmon lies at 15.76 eV, where that polarisation's ε₁ rises through zero and ε₂, with the free electrons' part, is 0.48.", "For light polarised along c, the ε₂ of the transitions between bands is already over 1 at 0.3 eV, the lowest energy that is looked at, so no onset is given. A clear window, in which it stays under 1 just above the plasmon, is looked for only where the plasmon lies under 5 eV.", "The absorption of a small sphere of it in water has no strong, clear peak between 0.5 and 5 eV, but rises to 63 μm² per μm³ by 5 eV. The sphere's plasmon needs ε₁ near −3.5 and a small ε₂.", "From 0.3 eV, the lowest energy that is looked at, to 0.99 eV, ε₁ is negative for one polarisation and positive for another, and that is the widest of several such stretches. But to count as hyperbolic it has to be larger in size than ε₂ in both, and no such range is 0.05 eV wide. Within that stretch it comes nearest at 0.37 eV, where ε is −40 + 110i along a, 19 + 116i along b and −39 + 118i along c."]}, "run_times": {"this_property": ["r²SCAN single point with independent-particle optics (10 atoms, 280 k-points, 164 bands, k·p interpolation between the k-points): 2.6 min on 4 vCPUs (AMD EPYC)."]}}